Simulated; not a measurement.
{"film": "amorphous CaMgSi₂O₆", "guest": "Pd", "method": "Plane-wave PAW DFT in our DFT code, at Γ, in fixed periodic cells with one added atom of the guest. Many starts were proposed by a learned potential, and r²SCAN found every structure here, with a cutoff of 330 eV, coarse grids and a held total spin. Energies are single points at those structures, with a free spin and the program's search for lower electronic states, in r²SCAN, r²SCAN+rVV10 and PBEsol at 570 eV, and in HSE06 and DD-PBE0 at 510 eV. (The cutoffs are smooth, and the program's warnings quote their upper ends, 10% higher.) Another method may prefer another site, spin or path than r²SCAN's. DD-PBE0 is PBE0 with 1/ε∞ of exact exchange, here 0.38. A full shell with a wide gap was tested for a magnetic state only in r²SCAN. There is no spin–orbit coupling, and no thermal or zero-point term. A cell's highest filled and lowest empty Kohn–Sham levels are given where they lie at the guest, shifted for its images, which can put them outside the gap.", "cells": "The film is modelled by 6 periodic cells, with no surface, which were chosen from 8 for a low energy, a wide gap and few dangling bonds. First the learned potential PET-MAD-S 1.6 quenched them from the melt at a median rate of about 70 K/ps, with springs to keep hot anions from pairing. r²SCAN, in an earlier build of our DFT code, then aged each by keeping whichever of over 100 local disturbances lowered it, and r²SCAN+rVV10 relaxed it to zero stress. This record uses 2 of them.", "check_against_measurements": "We found no measured energy of solution or charge level to check these against. Ten ions' bonds in silica, two silicate glasses and As₂Se₃ were a mean of 3.7% from those in X-ray absorption, and mostly too long, which missed our mark of 3%. The measured ions have compensating charges nearby, which these lack, and six are in a glass of another composition.", "known_errors": "Cells scatter by a median 0.14 eV, and in 10 trials another seed's first search moved the stablest energy by a mean of 0.15 eV (each about 6% of a typical one), and at worst by 0.65 eV. In cells four times as large, 9 energies at charge +1 moved by a mean of 0.02 eV (about 1%), 16 at +2 by 0.10 eV (2%), and 10 at higher charges by 0.25 eV (5%), and at worst by 0.53 eV. About a tenth of charged sites have a potential that is centred away from the guest, and can be further off. VASP's r²SCAN, at the same structures, differed from 21 energies of solution by a mean of 0.04 eV (1.5%). A search twice as hard found a site over 0.1 eV lower for 16 of 81 charges, and ended that much higher for 3. Real films have rarer and deeper sites, and other defects, than a few small cells do, and their density may differ.", "film_alone": {"atoms_in_a_cell": {"Ca": 11, "Mg": 11, "O": 66, "Si": 22}, "density_g_per_cm3": 2.88, "r²SCAN_permittivity_at_Γ_as_a_median_of_three_cells": {"static": 7.91, "optical": 2.63}, "gap_at_Γ_eV": {"r²SCAN": 4.8, "r²SCAN+rVV10": 4.7, "PBEsol": 4.13, "HSE06": 5.9, "DD-PBE0": 7.95}}, "definitions": "An energy of solution is that of moving one atom from its own crystal (fcc Pd, relaxed in each semilocal method on a dense mesh), or from the vacuum, to the lowest site found in a cell. Any electrons go to or from the middle of that method's gap. A real contact sets another Fermi level, and each eV higher adds the charge × 1 eV, so a negative energy needn't mean that the metal dissolves. A charge is the whole cell's, and needn't be the guest's oxidation state. Its images are corrected by Kumagai and Oba's scheme. Charges from −1 to +2 were tried. A learned potential relaxed over 100 starts in a cell, in its voids and its bonds, and at each charge r²SCAN relaxed the lowest few and some others. In cell 1 r²SCAN also started from low sites found there for Cu, Mo and Fe. In cell 2 r²SCAN also started from low sites found there for Mo, Rh and Mn. The guest replaces no atom, so a slow reaction with the film could end lower. A charge has values only if r²SCAN leaves no loose electron, hole or spin in the film in at least half of the cells, though the film's own bonds may take up or give a pair of electrons. A level under 0 or over the gap lies in a band. Two of the film's atoms count as bonded up to 0.33 Å over their covalent radii's sum, unless both are Si, Ge, B or P and they share two or more N, O or C neighbours. A bond is listed as broken or made only if their distance also changes by over 0.5 Å, and a metal's contacts with metals, Si or Ge aren't listed.", "stablest_charge_at_mid-gap": {"r²SCAN": "0", "r²SCAN+rVV10": "+1", "PBEsol": "0", "HSE06": "+1", "DD-PBE0": "+1"}, "its_mean_energy_of_solution_eV": {"from_its_crystal": {"r²SCAN": 1.82, "r²SCAN+rVV10": 1.75, "PBEsol": 1.89}, "from_the_free_atom": {"r²SCAN": -2.28, "r²SCAN+rVV10": -2.69, "PBEsol": -2.55, "HSE06": -1.77, "DD-PBE0": -2.09}}, "references'_moments_μB": {"an_atom_of_its_crystal": {"r²SCAN": 0.4, "r²SCAN+rVV10": 0.4, "PBEsol": 0.2}}, "mean_charge_levels_over_the_valence_edge_eV": {"r²SCAN": {"+2/+1": 2.03, "+1/0": 2.4, "0/−1": 4.18}, "r²SCAN+rVV10": {"+2/+1": 2.03, "+1/0": 2.39, "0/−1": 4.15}, "PBEsol": {"+2/0": 1.94, "0/−1": 3.86}, "HSE06": {"+2/+1": 2.82, "+1/0": 3.36, "0/−1": 5.15}, "DD-PBE0": {"+2/+1": 3.92, "+1/0": 4.8, "0/−1": 6.46}}, "methods_agree_on": {"the_stablest_charge": false, "the_sign_from_its_crystal": true, "the_sign_from_the_free_atom": true}, "by_charge": {"−1": {"mean_from_its_crystal_eV": {"r²SCAN": 3.59, "r²SCAN+rVV10": 3.58, "PBEsol": 3.69}, "mean_from_the_free_atom_eV": {"r²SCAN": -0.5, "r²SCAN+rVV10": -0.86, "PBEsol": -0.75, "HSE06": 0.84, "DD-PBE0": 1.21}, "r²SCAN_lowest_sites": {"cell 1": {"from_its_crystal_eV": 3.79, "charge_correction_in_that_eV": 0.19, "film's_bonds_changed": {"broken": {"Ca–O": 20, "Mg–O": 12, "Si–O": 4}, "made": {"Ca–O": 18, "Mg–O": 14, "Si–O": 3}}, "neighbours_Å": "O 2.14, Si 2.20, O 2.24, Ca 2.83", "guest's_Bader_charge_e": -0.47, "cell's_moment_μB": 1.0, "guest's_Hirshfeld_moment_μB": 0.46, "highest_filled_level": {"over_the_film's_valence_edge_eV": 3.62, "share_on_the_guest": 0.42}, "lowest_empty_level": {"over_the_film's_valence_edge_eV": 4.6, "share_on_the_guest": 0.43}, "atoms_within_3.6_Å_of_the_guest_xyz": "O -0.45 -1.92 -0.85; Si -1.95 0.63 -0.80; O 1.72 1.21 0.77; O 2.41 -0.96 -0.81; Ca 0.74 -0.94 -2.56; Si 2.80 0.48 -0.21; O -2.44 -0.66 1.53; Mg -2.13 -2.12 0.13; O -1.73 1.26 -2.36; Ca 0.65 3.13 -0.03; O -0.51 0.69 3.08; O -3.01 -0.60 -1.02; O 1.69 -2.38 1.50; O -2.89 1.81 -0.06; Si -1.78 -0.32 2.94; Mg 0.71 -1.57 3.07; Mg 1.71 1.51 2.73"}, "cell 2": {"from_its_crystal_eV": 3.39, "charge_correction_in_that_eV": 0.26, "film's_bonds_changed": {"broken": {"Ca–O": 1, "Mg–O": 1, "Si–O": 2}, "made": {"Ca–O": 3, "Mg–O": 1}}, "neighbours_Å": "O 2.15, Si 2.26, O 2.42, Mg 2.74, Ca 3.59", "guest's_Bader_charge_e": -0.44, "cell's_moment_μB": 1.0, "guest's_Hirshfeld_moment_μB": 0.54, "highest_filled_level": {"over_the_film's_valence_edge_eV": 3.14, "share_on_the_guest": 0.46}, "lowest_empty_level": {"over_the_film's_valence_edge_eV": 4.24, "share_on_the_guest": 0.5}, "atoms_within_3.6_Å_of_the_guest_xyz": "O 0.58 -1.09 1.76; Si 0.43 1.93 1.10; O 0.09 -2.34 -0.62; Mg -2.28 -0.23 1.49; O 0.14 2.51 -1.38; Mg -0.30 -2.83 1.39; O -3.08 -0.72 -0.37; Si 2.15 -1.27 2.04; O 0.67 1.62 2.76; O -2.39 2.12 -0.90; O 1.73 2.76 0.75; Mg 2.19 -2.41 -0.76; O -0.89 3.01 1.22; Si -1.26 2.57 -2.06; O 2.83 -1.02 -1.85; Ca 0.00 -0.56 -3.55"}}}, "0": {"mean_from_its_crystal_eV": {"r²SCAN": 1.82, "r²SCAN+rVV10": 1.78, "PBEsol": 1.89}, "mean_from_the_free_atom_eV": {"r²SCAN": -2.28, "r²SCAN+rVV10": -2.66, "PBEsol": -2.55, "HSE06": -1.37, "DD-PBE0": -1.27}, "r²SCAN_lowest_sites": {"cell 1": {"from_its_crystal_eV": 1.79, "film's_bonds_changed": {"broken": {"Ca–O": 20, "Mg–O": 12, "Si–O": 3}, "made": {"Ca–O": 15, "Mg–O": 12, "Si–O": 3}}, "neighbours_Å": "O 2.03, O 2.05, O 2.57, Mg 2.65, Ca 3.37", "guest's_Bader_charge_e": -0.16, "cell's_moment_μB": 0, "highest_filled_level": {"over_the_film's_valence_edge_eV": 2.21, "share_on_the_guest": 0.63}, "atoms_within_3.6_Å_of_the_guest_xyz": "O -0.78 1.37 -1.28; O 1.38 -0.99 1.15; O 2.18 0.61 -1.23; Mg -2.57 -0.65 0.15; Mg 0.38 -0.19 2.75; Ca 0.63 0.41 -2.84; O 1.30 2.67 0.41; O -2.79 0.98 1.24; Si 2.44 2.02 -0.52; Si 1.19 -2.55 1.58; Si -2.22 2.04 -1.30; Ca -0.50 -3.11 -1.22; O -0.09 -3.26 0.93; Ca 3.42 -0.55 0.28; O 0.30 -1.81 -2.98; Si -2.07 1.26 2.63"}, "cell 2": {"from_its_crystal_eV": 1.85, "film's_bonds_changed": {"broken": {"Mg–O": 1, "Si–O": 2}, "made": {"Mg–O": 1}}, "neighbours_Å": "O 2.01, O 2.10, Si 2.20, Mg 3.08, Ca 3.75", "guest's_Bader_charge_e": -0.16, "cell's_moment_μB": 0, "highest_filled_level": {"over_the_film's_valence_edge_eV": 0.55, "share_on_the_guest": 0.67}, "lowest_empty_level": {"over_the_film's_valence_edge_eV": 4.4, "share_on_the_guest": 0.31}, "atoms_within_3.6_Å_of_the_guest_xyz": "O 0.37 -1.23 1.55; O -0.06 1.74 -1.17; Si 0.32 1.79 1.23; O -0.12 -2.63 -0.66; Mg -2.60 -0.51 1.57; Si 1.93 -1.45 1.92; O 1.59 2.58 0.76; O -1.07 2.72 1.23; Si -1.40 2.08 -1.96; O 0.54 1.39 2.82; O -2.62 1.83 -0.85; O 2.49 -1.26 -1.90; Mg -0.52 -3.07 1.32; O -3.24 -0.97 -0.32; Mg 1.94 -2.71 -0.81; O 3.01 -0.24 1.65; Mg 1.60 2.81 -1.24; O 3.02 1.31 -1.30; O 1.32 0.74 -3.22"}}}, "+1": {"mean_from_its_crystal_eV": {"r²SCAN": 1.82, "r²SCAN+rVV10": 1.75, "PBEsol": 2.12}, "mean_from_the_free_atom_eV": {"r²SCAN": -2.27, "r²SCAN+rVV10": -2.69, "PBEsol": -2.32, "HSE06": -1.77, "DD-PBE0": -2.09}, "r²SCAN_lowest_sites": {"cell 1": {"from_its_crystal_eV": 1.58, "charge_correction_in_that_eV": 0.12, "film's_bonds_changed": {"broken": {"Ca–O": 19, "Mg–O": 13, "Si–O": 3}, "made": {"Ca–O": 16, "Mg–O": 13, "Si–O": 3}}, "neighbours_Å": "O 2.10, O 2.16, O 2.29, O 2.34", "guest's_Bader_charge_e": 0.48, "cell's_moment_μB": 1.0, "guest's_Hirshfeld_moment_μB": 0.74, "highest_filled_level": {"over_the_film's_valence_edge_eV": 1.72, "share_on_the_guest": 0.56}, "lowest_empty_level": {"over_the_film's_valence_edge_eV": 3.55, "share_on_the_guest": 0.68}, "atoms_within_3.6_Å_of_the_guest_xyz": "O -0.68 1.29 -1.51; O 1.42 -1.18 1.12; O 1.96 0.18 -1.17; O -2.12 0.46 0.87; O 1.46 2.47 0.26; Mg 0.56 -0.57 2.82; Si 2.46 1.63 -0.67; Ca 0.62 0.12 -3.00; Mg -2.90 -1.05 -0.09; Si -1.85 0.88 2.40; Si -2.20 1.78 -1.50; Si 1.21 -2.78 1.42; O -0.71 2.01 2.63; O -0.11 -3.39 0.75; O -1.34 -0.45 3.21"}, "cell 2": {"from_its_crystal_eV": 2.06, "charge_correction_in_that_eV": 0.14, "film's_bonds_changed": {"broken": {"Ca–O": 1, "Mg–O": 1, "Si–O": 1}, "made": {"Mg–O": 2}}, "neighbours_Å": "O 2.18, O 2.24, O 2.25, O 2.31, Ca 2.78", "guest's_Bader_charge_e": 0.56, "cell's_moment_μB": 1.0, "guest's_Hirshfeld_moment_μB": 0.76, "highest_filled_level": {"over_the_film's_valence_edge_eV": 0.92, "share_on_the_guest": 0.57}, "lowest_empty_level": {"over_the_film's_valence_edge_eV": 2.78, "share_on_the_guest": 0.72}, "atoms_within_3.6_Å_of_the_guest_xyz": "O -0.17 2.16 -0.19; O -0.31 -2.17 0.46; O 1.18 0.48 -1.86; O 0.30 0.24 2.28; Ca -0.65 -0.57 -2.64; Si 2.69 0.29 -1.23; Si -1.59 2.53 -0.82; O -1.79 1.52 -2.10; O 2.94 -1.09 -0.50; Si 0.22 1.88 2.63; O 2.87 1.59 -0.13; Si -0.96 -3.08 -0.70; Si 1.52 -0.72 2.88; O -3.31 -0.57 0.76; O -2.74 2.09 0.31; Mg 1.45 3.14 0.04; O 1.58 -2.19 2.24; Mg 2.37 -2.62 0.45; O -0.41 -2.81 -2.19"}}}, "+2": {"mean_from_its_crystal_eV": {"r²SCAN": 2.19, "r²SCAN+rVV10": 2.06, "PBEsol": 2.14}, "mean_from_the_free_atom_eV": {"r²SCAN": -1.9, "r²SCAN+rVV10": -2.38, "PBEsol": -2.3, "HSE06": -1.63, "DD-PBE0": -2.04}, "r²SCAN_lowest_sites": {"cell 1": {"from_its_crystal_eV": 1.72, "charge_correction_in_that_eV": 0.65, "film's_bonds_changed": {"broken": {"Ca–O": 20, "Mg–O": 13, "Si–O": 3}, "made": {"Ca–O": 16, "Mg–O": 13, "Si–O": 3}}, "neighbours_Å": "O 1.97, O 2.00, O 2.04, O 2.06", "guest's_Bader_charge_e": 0.88, "cell's_moment_μB": 0, "highest_filled_level": {"over_the_film's_valence_edge_eV": -0.17, "share_on_the_guest": 0.69}, "lowest_empty_level": {"over_the_film's_valence_edge_eV": 2.7, "share_on_the_guest": 0.56}, "atoms_within_3.6_Å_of_the_guest_xyz": "O -0.76 1.18 -1.38; O 1.70 0.10 -1.04; O 1.16 -1.13 1.23; O -1.82 0.15 0.93; O 1.42 2.44 0.32; Si 2.37 1.53 -0.59; Ca 0.52 0.06 -3.03; Mg 0.48 -0.65 3.05; Si -2.28 1.71 -1.35; Si -1.85 0.75 2.46; Mg -3.01 -1.14 0.02; Si 1.05 -2.77 1.48; O -0.76 1.91 2.71; O -0.23 -3.42 0.80"}, "cell 2": {"from_its_crystal_eV": 2.67, "charge_correction_in_that_eV": 0.25, "film's_bonds_changed": {"broken": {"Ca–O": 14, "Mg–O": 8, "Si–O": 4}, "made": {"Ca–O": 14, "Mg–O": 13, "Si–O": 3}}, "neighbours_Å": "O 2.04, O 2.07, O 2.13, O 2.15", "guest's_Bader_charge_e": 0.92, "cell's_moment_μB": 0, "highest_filled_level": {"over_the_film's_valence_edge_eV": 0.89, "share_on_the_guest": 0.72}, "lowest_empty_level": {"over_the_film's_valence_edge_eV": 2.6, "share_on_the_guest": 0.57}, "atoms_within_3.6_Å_of_the_guest_xyz": "O 1.85 -0.71 -0.49; O -0.85 -1.53 1.11; O 0.63 1.63 -1.21; O -1.95 0.62 0.63; O -1.70 -0.54 -2.01; Si -2.37 -0.91 1.06; O 1.77 1.94 1.17; Si 1.80 2.37 -0.34; Mg -1.07 2.59 -1.39; Si 2.30 -0.94 -2.04; Mg -1.65 2.12 1.81; O -0.83 3.30 0.40; O 2.10 -1.73 2.16; O -0.18 1.74 3.04; Ca 3.30 0.34 1.17; O 1.48 -0.14 -3.20; Ca -0.05 -3.52 0.39; Si -2.55 -1.92 -1.65; O -3.23 -1.57 -0.18"}}}}, "run_times": ["the guest's starting places, by geometry alone, 2 runs: 8 to 11 s each on 4 vCPUs (AMD EPYC 9755).", "relaxations with a learned potential, and not DFT, 16 runs (111 atoms): 4 to 27 s each on one shared H100.", "relaxations at each charge, in r²SCAN at the searches' cutoff, in our DFT code, 2 runs (111 atoms): 120 to 137 s each on one H100.", "relaxations at each charge, in r²SCAN at the searches' cutoff, in our DFT code, 8 runs (111 atoms): 351 to 952 s each on 4 vCPUs (AMD EPYC 9755).", "relaxations of the film with the guest taken out, in r²SCAN at the searches' cutoff, in our DFT code, 7 runs (110 atoms): 108 to 521 s each on 4 vCPUs (AMD EPYC 9755).", "single points in r²SCAN, with the search for lower states, in our DFT code, 7 runs (110 atoms): 47 to 283 s each on 8 vCPUs (AMD EPYC 9755).", "single points in r²SCAN, then r²SCAN+rVV10, then PBEsol, with the search for lower states, in our DFT code, 10 runs (110 to 111 atoms): 50 to 456 s each on 8 vCPUs (AMD EPYC, AMD EPYC 9755, Intel Xeon).", "single points in HSE06, then DD-PBE0, with the search for lower states, in our DFT code, 2 runs (110 atoms): 20 to 23 s each on one H200.", "single points in HSE06, then DD-PBE0, with the search for lower states, in our DFT code, 8 runs (111 atoms): 25 to 72 s each on one H100.", "the free atom in r²SCAN, in our DFT code (1 atoms): 465 s on 8 vCPUs (AMD EPYC).", "the free atom in r²SCAN+rVV10, in our DFT code (1 atoms): 400 s on 8 vCPUs (AMD EPYC).", "the free atom in PBEsol, in our DFT code (1 atoms): 123 s on 8 vCPUs (AMD EPYC).", "the free atom in HSE06, in our DFT code (1 atoms): 120 s on 8 vCPUs (AMD EPYC).", "the free atom in DD-PBE0, in our DFT code (1 atoms): 97 s on 8 vCPUs (AMD EPYC 9755).", "the guest's own crystal, relaxed in r²SCAN, in our DFT code (1 atoms): 10 s on 8 vCPUs (AMD EPYC).", "the guest's own crystal, relaxed in r²SCAN+rVV10, in our DFT code (1 atoms): 13 s on 8 vCPUs (AMD EPYC).", "the guest's own crystal, relaxed in PBEsol, in our DFT code (1 atoms): 11 s on 8 vCPUs (AMD EPYC)."]}